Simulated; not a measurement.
{"formula": "PbSbF7", "space_group": "P-1", "property": "electric field gradients and quadrupole couplings", "method": {"name": "r²SCAN+rVV10", "program": "dft", "known_error": "In our tests on 74 crystals, 83 quadrupole couplings of various elements lay typically 10% from the measured ones, and within 25% four times in five, though small ones can be far off."}, "notes": ["The gradients are for atoms at rest. Vzz is the tensor's principal value of largest size. A coupling is the size of eQVzz/h, for the isotope's tabulated quadrupole moment Q (Stone, IAEA, INDC(NDS)-0833, 2021). A site's number counts its element's sites in the structure's order.", "Spin–orbit coupling is left out, which can move the gradients at and beside Pb and Sb. In our tests it moved some heavy elements' by next to nothing, and Bi's in Bi₂Se₃ by over half.", "We haven't compared a gradient at Pb with measurement, so the known error doesn't cover it.", "The remaining notes are on the crystal's structure and ground state.", "Without spin–orbit coupling, the gap in r²SCAN+rVV10 of a halide of Tl or Pb is typically about 10% too narrow."], "caution": "Some of these results are doubtful; see the notes after them.", "structure": {"cell": {"a": 4.682, "b": 7.351, "c": 7.562, "alpha": 106.57, "beta": 102.34, "gamma": 90.37}, "sites": [["Pb", "2i", 0.1668, 0.3529, 0.295], ["Sb", "2i", 0.352, 0.1832, 0.7824], ["F", "2i", 0.049, 0.0551, 0.8398], ["F", "2i", 0.1124, 0.1857, 0.5456], ["F", "2i", 0.2093, 0.4188, 0.8987], ["F", "2i", 0.2809, 0.5641, 0.5916], ["F", "2i", 0.3458, 0.6858, 0.2743], ["F", "2i", 0.4126, 0.8016, 0.976], ["F", "2i", 0.4838, 0.9458, 0.6688]], "relaxed_in": "r²SCAN+rVV10", "starting_structure": "a calculated one from the Materials Project"}, "values": {"sites": {"Pb": {"Vzz_1e21_V_per_m2": -25.8, "asymmetry": 0.91}, "Sb": {"Vzz_1e21_V_per_m2": 2.02, "asymmetry": 0.16, "Vzz_axis": "at 64° to its shortest bond (to F)", "isotope": "121Sb", "quadrupole_coupling_size_MHz": 26.6, "highest_NQR_line_MHz": 7.93}, "F1": {"Vzz_1e21_V_per_m2": 15.6, "asymmetry": 0.12}, "F2": {"Vzz_1e21_V_per_m2": 15.8, "asymmetry": 0.13}, "F3": {"Vzz_1e21_V_per_m2": 15.0, "asymmetry": 0.18}, "F4": {"Vzz_1e21_V_per_m2": -6.21, "asymmetry": 0.23}, "F5": {"Vzz_1e21_V_per_m2": 16.2, "asymmetry": 0.08}, "F6": {"Vzz_1e21_V_per_m2": 15.5, "asymmetry": 0.11}, "F7": {"Vzz_1e21_V_per_m2": 16.8, "asymmetry": 0.07}}}, "ground_state": {"method": "r²SCAN+rVV10", "program": "dft", "energy_above_hull_meV_per_atom": 0, "magnetic_order": "none"}, "notes_on_the_results": {"notes": ["By Löwdin's projections, Sb's p orbital along the axis of Vzz holds 0.49 electrons, and the two across it 0.49 each on average. These counts move charge from anions to cations, so they compare only between sites with like neighbours, and to about 0.03 electron. In our tests an imbalance of under 0.2 electron followed the gradient poorly.", "Where the asymmetry is near 1, Vzz's sign and axis say little."]}, "run_times": {"this_property": ["r²SCAN+rVV10 single point with electric field gradients (18 atoms, 160 k-points): 13 s on 16 vCPUs (AMD EPYC).", "r²SCAN+rVV10 single point (18 atoms, 160 k-points): 19 s on 16 vCPUs (AMD EPYC).", "Together these used 8.5 vCPU-minutes."]}}